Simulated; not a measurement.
{"fragment": "O", "formula": "O", "face": "ε-TaN(10-11)", "about": "Part of a network of reactions for the thermal atomic layer deposition of TaN on itself. The slab was cut from the crystal at rev-vdW-DF2's lattice (a = 5.210, c = 2.913 Å), and is 9.2 Å thick, with its lowest 58% of atoms held and N outermost. In rev-vdW-DF2 it had the lowest surface energy of 12 endings with the film's own formula, of 4 low-index faces that aren't polar, each in its smallest cell. In rev-vdW-DF2's tests of this slab with Cl, CO and an adatom, a finer k-mesh than the energies' moved an energy of adsorption by up to 0.02 eV (0.7%), a wider cell (where the site was the same) by 0.006 eV (0.3%), and more held layers by 0.03 eV (1.1%), where the percentages are of those energies' mean size. Vibrations are taken on a rigid slab, so by the reduced mass the stretch of a bond to one of its N, other than H's, can be a quarter or more too low. The film is taken to be this form of the crystal, though it may grow in another, or be amorphous.", "method": "Plane-wave PAW DFT. rev-vdW-DF2 made the structures and vibrations, from starts that learned potentials proposed, and r²SCAN+rVV10, optB88-vdW and RPBE are single points on those structures. optB88-vdW is close kin to rev-vdW-DF2, so their agreement shows little, and RPBE has no dispersion, so it binds large fragments too weakly. A star marks what is adsorbed. Each fragment is alone in its cell on a clean face, where a film that grows is crowded and rough. Energies are electronic, with no zero-point energy unless they say so. The slab is Ta48N48, with its lowest 56 atoms held, in a cell of 1.12 nm² by 22.5 Å, with a dipole correction. Its k-mesh is 2×2 shifted for structures and 3×3 shifted for energies, which are extrapolated from a Gaussian smearing of 0.2 eV. Each energy had a search for lower electronic states. rev-vdW-DF2's also tested for a magnet, and the other methods have spin only where it found one. Free molecules and solids were relaxed in rev-vdW-DF2 too, in cells and meshes of their own, and each method has one cutoff for them and the slab. Atoms count as bonded within 1.22 times the sum of their covalent radii plus 0.1 Å, and hollows of different stacking aren't told apart. Wavenumbers are with the slab held still, so by the reduced mass the stretch of a bond to one of its atoms is too low, by up to about half where that atom is much the lighter.", "search": "The learned potential PET-MAD relaxed 32 starts, which were made by docking it at random sites. Another learned potential relaxed 48 more starts. DFT relaxed 2 of the proposed structures.", "known_errors": ["Against 9 binding energies of H, O and small molecules on Ru, Rh and Ir, derived from measurements, the mean absolute error was 0.33 eV (29% of the mean size) in rev-vdW-DF2, 0.49 (43%) in r²SCAN+rVV10, 0.33 (29%) in optB88-vdW and 0.29 (25%) in RPBE. In rev-vdW-DF2, all of them were too strong. RPBE's error is mostly that of NH₃ and two alkanes, which it binds too weakly or not at all. In rev-vdW-DF2, 7 differences between them of over 0.2 eV (0.61 on average) were 25% off, and 100% had the right sign. So rev-vdW-DF2 missed our pass mark (0.2 eV and 25%, with differences under 50% off and 85% right in sign). Trends between faces are barely tested. No measured case had a halogen, a precursor or a large ligand, or was on Mo or a compound.", "A random 75 early fragments were searched again, about three times as hard and from another seed. In rev-vdW-DF2 that found a state over 0.1 eV lower (3% of a mean formation energy) in 6 of them, by at most 0.8 eV. The larger ones among them had had about 50 to 65 starts on PET-MAD, where later ones have 112."], "formation_energy_eV": {"reaction": "H2O(g) → O* + H2(g)", "rev-vdW-DF2": -2.29, "r²SCAN+rVV10": -2.42, "optB88-vdW": -2.41, "RPBE": -1.91, "range": "0.51 eV, 23% of their mean size (0.13 eV without RPBE)", "signs": "agree"}, "in_rev-vdW-DF2": {"bonded": "O to 2 Ta", "bonds_to_the_slab_Å": {"O1–Ta(s)": [1.92, 2.03]}, "bader_charge_e": -1.14, "work_function_eV": {"clean": 4.28, "with_it": 4.43}, "d_band_centre_of_the_bonded_atoms_when_clean_eV": 0.93, "largest_move_of_a_slab_atom_Å": 0.08, "wavenumbers_cm-1": "237 437 611", "poses_and_their_eV_above_it_on_the_structures_mesh": [["O to 2 Ta", 0.0], ["O to 2 Ta", 0.16]], "structure_Å": "O1 0.00 0.00 0.46; Ta(s) 0.67 -1.04 -1.16; Ta(s) -0.56 1.57 -0.49"}, "run_times": ["a search for a fragment's poses with the learned potential PET-MAD (97 atoms): 57 s on 16 vCPUs (AMD EPYC).", "relaxations with a learned potential, and not DFT (97 atoms): 5 s on one shared H100.", "rev-vdW-DF2 relaxation of a slab, 3 runs (96 to 97 atoms): 72 to 141 s each on 16 vCPUs (AMD EPYC).", "rev-vdW-DF2 single point on a slab, with a search for lower electronic states, 3 runs (96 to 97 atoms): 37 to 899 s each on 16 vCPUs (AMD EPYC, Intel Xeon).", "r²SCAN+rVV10 single point on a slab, with a search for lower electronic states, 2 runs (96 to 97 atoms): 267 to 367 s each on 16 vCPUs (AMD EPYC, Intel Xeon).", "optB88-vdW single point on a slab, with a search for lower electronic states, 2 runs (96 to 97 atoms): 66 to 133 s each on 16 vCPUs (AMD EPYC, Intel Xeon).", "RPBE single point on a slab, with a search for lower electronic states, 2 runs (96 to 97 atoms): 72 to 85 s each on 16 vCPUs (AMD EPYC).", "rev-vdW-DF2 force constants of an adsorbate by finite differences in the DFT code (97 atoms): 429 s on 16 vCPUs (Intel Xeon)."]}